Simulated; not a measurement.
{"formula": "AgAuTe4", "space_group": "P2/c", "property": "the optical frequencies, with the atoms that move in each", "method": {"name": "lattice dynamics at Γ, starting from the crystal as relaxed in revTPSS", "program": "VASP 6.6.1", "run_in": "revTPSS", "as_run": ["VASP calculated the vibrations at Γ from displacements in revTPSS, for the relaxed crystal."], "in_general": "The harmonic frequencies at the zone centre of the primitive cell are calculated in the ground state's own method and magnetic order, for a metal or an insulator. They leave out the longitudinal shift, anharmonicity and the rest of the zone, so they can't show that a crystal is stable. Against 15 or more crystals' measurements, r²SCAN's and HSE06's highest frequency was typically 2 or 3% off, more if soft. Our DFT code gives the force constants, or VASP the forces on displaced atoms, from which our own scripts take them. The scripts impose the crystal's symmetry and the acoustic sum rule, and find the modes."}, "notes": ["VASP calculated the vibrations at Γ from displacements in revTPSS, for the relaxed crystal."], "values": {"lowest_optical_vibration_at_Γ_in_cm⁻¹": 44, "highest_vibration_at_Γ_without_the_longitudinal_shift_in_cm⁻¹": 170}, "structure": {"cell": {"a": 8.869, "b": 4.455, "c": 10.149, "beta": 124.01}, "sites": [["Ag", "2e", 0, 0.0149, 0.25], ["Au", "2b", 0.5, 0.5, 0], ["Te", "4g", 0.1997, 0.4755, 0.2041], ["Te", "4g", 0.3088, 0.0901, 0.0466]], "relaxed_in": "revTPSS", "starting_structure": "a measured one from the Crystallography Open Database"}, "notes_on_the_results": {"notes": ["Optical vibrations at Γ in cm⁻¹, each with the element that has the largest share of its kinetic energy: 44 (53% Te), 45 (84% Te), 47 (53% Te), 49 (59% Ag), 52 (65% Ag), 54 (52% Au), 56 (35% Te), 56 (73% Te), 58 (89% Te), 59 (47% Te), 62 (43% Au), 69 (47% Te), 69 (68% Te), 90 (73% Te), 93 (82% Te), 95 (63% Te), 99 (93% Te), 101 (72% Te), 110 (97% Te), 114 (95% Te), 120 (98% Te), 125 (99% Te), 129 (98% Te), 132 (98% Te), 134 (89% Te), 139 (100% Te), 148 (100% Te), 151 (41% Ag), 156 (58% Ag), 158 (53% Te), 164 (55% Te), 170 (54% Au), 170 (53% Au).", "Each element's frequency in cm⁻¹, if one of its atoms moved in every primitive cell, all in step, with the other atoms held, as a root mean square over sites and directions: Ag 91, Au 106 and Te 107. The root mean square of all the frequencies at Γ, with the three acoustic ones as zero, is 104 cm⁻¹."]}, "run_times": {"this_calculation": ["VASP, revTPSS forces in one displaced cell for Γ phonons, 18 runs (12 atoms, 270 k-points): 9.3 to 24 min each on 16 vCPUs, summing to 5.0 h."]}}